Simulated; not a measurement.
{"formula": "Ni5InAl4", "space_group": "P4/mmm", "property": "orbital make-up of the electronic states", "method": {"name": "r²SCAN, with Löwdin's projections of the states", "program": "our DFT code", "known_error": "In our tests on 61 crystals, our DFT code and VASP agreed within 0.05 eV on a centre and 1 point on a share nine times in ten, but another choice of orbitals often changes a share by 10 to 60% of itself, and typically moves a centre by 0.1 eV, or by 0.3 for an early metal's d and 0.7 for a metal's p."}, "notes": ["Our DFT code projects the states on free atoms' orbitals, made orthogonal by Löwdin's method, and our own script averages over energy, so counts and shares are approximate.", "A shell's centre is the mean energy of the middle 80% of its filled states, over all its element's atoms, and its marks are the means around their 10% and 90% points. Its count includes its share of the bonds, so a formally empty shell has one too.", "Energies are from the Fermi level, and states are counted down to −12 eV, or −17 for In 5s, In 5p and Al 3p. A shell may have gaps between its marks, so its centre is a mean and needn't be a level. Weight in a distant band can pull a mark far out, and the centre too.", "Densities of states are of both spins, and are converged to about 5%, except beside narrow peaks and in dips. Those at the Fermi level are averaged over about 0.1 eV, so beside a steep edge they take in its tail.", "The rest of the states lies in shells that aren't named, such as most elements' outer s, or in no orbital, as between the atoms. Most metals' empty p shells aren't projected on, so their neighbours' counts and shares take in part of that weight.", "These states are calculated without spin–orbit coupling, which would split In 5p."], "values": {"filled_shells": {"Ni 3d": {"electrons_per_atom": 9.0, "centre_eV": -2.26, "lower_mark_eV": -3.9, "upper_mark_eV": -1.0}, "In 5s": {"electrons_per_atom": 1.0, "centre_eV": -7.02, "lower_mark_eV": -10.4, "upper_mark_eV": -3.6}, "In 5p": {"electrons_per_atom": 2.4, "centre_eV": -4.4, "lower_mark_eV": -8.8, "upper_mark_eV": -1.1}, "Al 3p": {"electrons_per_atom": 2.4, "centre_eV": -4.52, "lower_mark_eV": -8.4, "upper_mark_eV": -1.3}}, "states_at_the_fermi_level_per_eV_per_atom": 0.42, "mean_states_per_eV_per_atom_in_ranges_from_the_fermi_level": {"−1.5 to 0 eV": 0.59, "−0.3 to 0 eV": 0.52, "0 to 0.3 eV": 0.37, "0 to 1.5 eV": 0.25}, "shares_at_the_fermi_level_percent": {"Ni 3d": 59, "Al 3p": 23, "In 5p": 6, "In 5s": 1, "the rest": 11}, "states_at_the_fermi_level_per_eV_per_atom_of_its_element": {"Ni 3d": 0.5, "In 5s": 0.053, "In 5p": 0.25, "Al 3p": 0.25}}, "structure": {"cell": {"a": 2.898, "c": 14.777}, "sites": [["Ni", "1a", 0, 0, 0], ["Ni", "2g", 0, 0, 0.1908], ["Ni", "2g", 0, 0, 0.3781], ["In", "1d", 0.5, 0.5, 0.5], ["Al", "2h", 0.5, 0.5, 0.0954], ["Al", "2h", 0.5, 0.5, 0.2869]], "relaxed_in": "r²SCAN", "starting_structure": "a calculated one from the Alexandria database"}, "ground_state": {"method": "r²SCAN", "program": "our DFT code", "energy_above_hull_meV_per_atom": 28, "magnetic_order": "none"}, "notes_on_the_results": {"notes": ["Within 1.5 eV of the Fermi level the density of states, per eV and atom and averaged over about 0.1 eV, is highest (1.66) at the lower end of that range. Within 1.5 eV of the Fermi level it is lowest (0.15) at the upper end of that range."]}, "run_times": {"this_property": ["Our DFT code, r²SCAN single point with density of states (10 atoms, 432 k-points, 2,645-point k-mesh for the density of states): 14 s on 16 vCPUs (AMD EPYC)."]}}